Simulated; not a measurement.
{"formula": "YAuGa5", "space_group": "P4/mmm", "property": "optical response and colour of a metal", "method": {"name": "r²SCAN", "program": "dft", "known_error": "In our tests on 21 metals, its reflectance near 633 nm missed the measured one by 4 percentage points in the median, but by 19 to 28 in copper, TiN and AuAl₂, and in an earlier test by 38 in VN."}, "notes": ["The spectrum is that of independent particles, without local fields or spin–orbit coupling. The free electrons' damping isn't calculated, but taken as 0.1 eV. The transitions between bands are smeared by 0.1 eV, and their lifetimes, which would smooth peaks and dips, are left out.", "A reflectance is a flat surface's at normal incidence, and the colour is that of its mirror reflection in daylight. They and ε are means over polarisations. The film is free-standing and has that mean ε, and the sunlight is AM1.5G. The sphere is far smaller than the wavelength, and a value for a range is a mean over photon energy. The dip is the lowest clear local minimum from 390 to 750 nm, and its place is only rough.", "The lowest plasmon is taken as the first energy at which ε₁ rises through zero with an ε₂ under 2, or under 5 if that zero is sharp. The strongest peak of energy loss can lie far higher. Over 8 eV ε₁ often grazes zero, so the plasmon can be many eV wide, and another zero could have counted. Its energy hasn't been tested against measurement."], "values": {"unscreened_plasma_energy_of_free_electrons_eV": 6.0, "least_unscreened_plasma_energy_over_polarisations_eV": 4.6, "polarisation_of_plasmon_and_onset": "across c", "lowest_plasmon_eV": 13.91, "interband_onset_eV": null, "reflectance_percent": {"450 nm": 66, "550 nm": 67, "633 nm": 63, "650 nm": 62}, "permittivity_at_633_nm": {"ε1": -4.6, "ε2": 30}, "dip_in_reflectance": {"wavelength_nm": 670, "reflectance_percent": 61}, "interband_ε2": {"0.5 eV": 83, "0.75 eV": 57, "1 eV": 46, "1.25 eV": 34, "1.5 eV": 28, "2 eV": 30, "3 eV": 14, "5 eV": 6.8}, "plasmonic_quality_−ε1/ε2_at_633_nm": 0.15, "colour_CIELAB": {"L*": 85, "a*": -3, "b*": 0, "C*": 3}, "sunlight_absorbed_by_an_opaque_piece_percent": 29, "daylight_through_a_10_nm_film_percent": 14, "width_of_hyperbolic_range_eV": 0.0, "absorption_of_a_small_sphere_in_water_um2_per_um3": {"400 to 700 nm": 12, "700 to 1350 nm": 3.6}, "mean_interband_ε2_from_800_to_2500_nm": 47}, "structure": {"cell": {"a": 4.425, "c": 6.872}, "sites": [["Y", "1a", 0, 0, 0], ["Au", "1b", 0, 0, 0.5], ["Ga", "1c", 0.5, 0.5, 0], ["Ga", "4i", 0, 0.5, 0.2896]], "relaxed_in": "r²SCAN", "starting_structure": "a calculated one from the Alexandria database"}, "ground_state": {"method": "r²SCAN", "program": "dft", "energy_above_hull_meV_per_atom": 93, "magnetic_order": "none"}, "notes_on_the_results": {"notes": ["The free electrons' plasma energy is 6.00 eV (6.6 across c and 4.6 along c). The plasmon is given for light polarised across c, where the crystal conducts best. With the transitions between bands, the lowest plasmon lies at 13.91 eV, where that polarisation's ε₁ rises through zero and ε₂, with the free electrons' part, is 0.40.", "For light polarised across c, the ε₂ of the transitions between bands is already over 1 at 0.3 eV, the lowest energy that is looked at, so no onset is given. A clear window, in which it stays under 1 just above the plasmon, is looked for only where the plasmon lies under 5 eV.", "At 633 nm, depending on the polarisation, it reflects 61% across c and 65% along c, a contrast of 4 points.", "The absorption of a small sphere of it in water has no strong, clear peak between 0.5 and 5 eV, but rises to 72 μm² per μm³ by 5 eV. The sphere's plasmon needs ε₁ near −3.5 and a small ε₂.", "From 0.98 eV to 1.33 eV, ε₁ is negative for one polarisation and positive for another, and that is the widest of several such stretches. But to count as hyperbolic it has to be larger in size than ε₂ in both, and no such range is 0.05 eV wide. Within that stretch it comes nearest at 1.17 eV, where ε is −41 + 33i across c and 6.0 + 51i along c."]}, "run_times": {"this_property": ["r²SCAN single point with independent-particle optics (7 atoms, 490 k-points, 245-point k-mesh for the optics, 94 bands, k·p interpolation between the k-points): 43 s on 4 vCPUs (Intel Xeon)."]}}